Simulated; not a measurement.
{"subject": "a clean grain boundary", "material": "Ir (fcc)", "boundary": "Σ83 (119)[1-10] symmetric tilt boundary", "method": "Plane-wave PAW DFT in our DFT code, at 0 K, without vibrations or spin–orbit coupling. The cell is a periodic bicrystal of 54 atoms, with two equivalent boundaries about 12 Å apart. r²SCAN relaxed its atoms (to 0.01 eV/Å, from a shaken start in place of the program's test for saddles) and its third vector, with the other two held at r²SCAN's bulk lattice. The boundary's energy is the bicrystal's excess over the perfect crystal, on the same k-points in the plane. The work of separation is the energy to part one boundary into two faces in the same repeat, so it has no plastic work and no larger reconstruction. The faces are as the cut leaves them, and may keep part of the boundary. r²SCAN relaxed the faces on a coarser mesh, and their energy is on the bicrystal's. The values in PBEsol and RPBE are single points on r²SCAN's structures, scaled evenly to each method's own bulk volume. The bicrystal's mesh has 102 k-points, a Gaussian smearing of 0.15 eV is extrapolated to none, and the smooth cutoff's middle is 570 eV in r²SCAN, 450 eV in PBEsol and 450 eV in RPBE. The search for lower electronic states was on for these energies.", "search": "Potentials only proposed the structures. 1,113 trials, many with annealing, varied the grains' slide and the boundary's number of atoms, in repeats of up to 2 coincidence cells. Most ran on the learned potential NEP89, and the learned potential PET-MAD ranked the best. The first two searches, which were independent, ended on the same energy. r²SCAN relaxed 4 candidates, and this is the lowest that ended soundly, or the simplest within 0.003 J/m² plus 0.7% of it. The cut is the weakest that the potential found among 41 flat and wavy ones, with the two weakest compared in r²SCAN.", "lab_check": "This sort missed its lab check, of clean boundaries in metals. The median of three of our higher-energy boundaries stood for a polycrystal. The energies were measured hot, and ours are at 0 K. Works of separation are unchecked.", "our_tests": "These are of samples from all our crystals. Of 62 boundaries searched again, about three times as long and from other seeds, 4 fell by 3 to 5% in energy and no other by over 1%. In 30, grains 1.7 times as thick changed the energy by 1.3% on average (at most 6.5%), and the excess volume by 0.03 Å (10% of its mean). Relaxing 13 again, with no symmetry and the program's own tolerances and test for saddles, left 12 within 0.5%, while one grain of the other transformed. On six, VASP's r²SCAN was within 3% of our DFT code's in the work of separation, and in the energy within 4%, or 0.003 J/m² for a twin of 0.02.", "geometry": {"relation": "The upper grain is the lower one turned by 180° about the boundary's normal.", "disorientation_deg": 17.9, "lower_grain's_directions": {"x": "[1-10]", "y": "[99-2]"}, "r²SCAN_lattice_constants_A": [3.845, 3.845, 3.845], "in_series": ["symmetric tilt about [1-10], at 17.9° (the tilt angle, which is 0° on (001))"]}, "boundary_energy_J_m2": {"r²SCAN": 1.748, "PBEsol": 1.898, "RPBE": 1.599}, "work_of_separation_J_m2": {"r²SCAN": 4.68, "PBEsol": 4.89, "RPBE": 3.79}, "agreement": "The methods agree on the sign of the boundary's energy, and span 17% of r²SCAN's value. The methods agree on the sign of the work of separation, and span 24% of r²SCAN's value.", "r²SCAN_form": {"about": "A bond joins atoms within 3.28 Å. An atom is disturbed if its nearest shells, of twelve or more atoms, lie, as a root mean square, over a tenth of the shortest bond from their places in either grain. A hole's radius is the distance from its middle to the nearest nucleus. Counts are for one boundary.", "excess_volume_A3_per_A2": 0.29, "repeat_in_coincidence_cells": 1, "repeat's_area_A2": 33.7, "the_boundary's_plane_is": "no mirror or glide plane", "disturbed_atoms_per_nm2": 32.7, "net_bonds_missing_per_nm2": 26.7, "bonds_cut_in_separation_per_nm2": 44.5, "shortest_distances_A": {"bicrystal": {"Ir–Ir": 2.41}, "bulk": {"Ir–Ir": 2.72}}, "roomiest_hole's_radius_A": {"bicrystal": 2.26, "bulk": 1.92}}, "r²SCAN_sites": {"about": "The 12 most disturbed of the boundary's unlike sites, and then the bulk's.", "columns": ["element", "height_over_the_boundary_A", "in_each_repeat", "bonds", "shortest_bond_A", "mean_bond_A", "voronoi_volume_A3", "bader_charge_e"], "rows": [["Ir", 0.52, 1, 9, 2.41, 2.65, 15.4, -0.02], ["Ir", -1.89, 1, 9, 2.41, 2.63, 15.1, 0.0], ["Ir", 0.7, 1, 10, 2.63, 2.7, 15.5, 0.01], ["Ir", -0.56, 1, 11, 2.63, 2.66, 13.8, -0.03], ["Ir", -1.02, 1, 11, 2.72, 2.79, 16.4, 0.02], ["Ir", -2.06, 1, 11, 2.61, 2.72, 15.2, -0.01], ["Ir", 1.03, 1, 10, 2.53, 2.74, 15.8, 0.01], ["Ir", 2.13, 1, 10, 2.53, 2.65, 14.4, 0.02], ["Ir", 1.24, 1, 11, 2.62, 2.71, 14.6, -0.03], ["Ir", 3.39, 1, 10, 2.59, 2.66, 14.6, 0.01], ["Ir", 3.55, 1, 12, 2.59, 2.76, 14.9, -0.04], ["Ir", 2.75, 1, 12, 2.69, 2.77, 15.0, 0.0], ["Ir", "bulk", null, 12, 2.72, 2.72, 14.2, 0.0]]}, "r²SCAN_other_forms": [{"repeat_in_coincidence_cells": 1, "boundary_energy_J_m2": 1.792, "excess_volume_A3_per_A2": 0.28}, {"repeat_in_coincidence_cells": 1, "boundary_energy_J_m2": 1.829, "excess_volume_A3_per_A2": 0.28}], "r²SCAN_structure": {"about": "The relaxed bicrystal, in Cartesian Å. One boundary lies at z = 11.69, and the other at about 0.", "cell": [[2.719, 0.0, 0.0], [1.359, 12.385, 0.0], [0.0, 0.0, 23.373]], "atoms": ["Ir 2.72 6.12 0.52", "Ir 2.72 8.75 0.70", "Ir 1.36 2.35 1.03", "Ir 2.72 12.02 1.24", "Ir 1.36 4.62 2.13", "Ir 1.36 7.30 2.47", "Ir 1.36 10.03 2.75", "Ir 2.72 0.26 3.39", "Ir 2.72 2.84 3.55", "Ir 2.72 5.66 4.18", "Ir 2.72 8.37 4.54", "Ir 2.72 10.99 4.93", "Ir 1.36 1.33 5.42", "Ir 1.36 3.96 5.74", "Ir 1.36 6.74 6.22", "Ir 1.36 9.39 6.67", "Ir 1.36 12.01 7.08", "Ir 2.72 2.37 7.50", "Ir 2.72 5.02 7.83", "Ir 2.72 7.81 8.39", "Ir 2.72 10.40 8.84", "Ir 1.36 0.69 9.12", "Ir 1.36 3.50 9.63", "Ir 1.36 6.10 9.80", "Ir 1.36 8.75 10.66", "Ir 1.36 11.50 10.94", "Ir 2.72 1.78 11.12", "Ir 1.36 6.27 12.20", "Ir 1.36 3.64 12.39", "Ir 2.72 10.04 12.72", "Ir 1.36 0.36 12.92", "Ir 2.72 7.76 13.82", "Ir 2.72 5.09 14.16", "Ir 2.72 2.36 14.44", "Ir 1.36 12.12 15.08", "Ir 1.36 9.54 15.23", "Ir 1.36 6.73 15.86", "Ir 1.36 4.02 16.23", "Ir 1.36 1.39 16.62", "Ir 2.72 11.06 17.11", "Ir 2.72 8.42 17.43", "Ir 2.72 5.65 17.91", "Ir 2.72 2.99 18.35", "Ir 2.72 0.37 18.77", "Ir 1.36 10.01 19.19", "Ir 1.36 7.36 19.52", "Ir 1.36 4.58 20.08", "Ir 1.36 1.98 20.53", "Ir 2.72 11.70 20.80", "Ir 2.72 8.89 21.31", "Ir 2.72 6.28 21.49", "Ir 2.72 3.64 22.35", "Ir 2.72 0.88 22.63", "Ir 1.36 10.61 22.81"]}, "run_times": ["search for the boundary's low forms, on the learned potential NEP89 (in LAMMPS) and the learned potential PET-MAD, 2 runs: 329 to 496 s each on 16 vCPUs (AMD EPYC).", "r²SCAN relaxation of the bulk, in our DFT code (1 atoms): 14 s on 16 vCPUs (AMD EPYC).", "r²SCAN relaxation of one form of the boundary, with single points of it and of the perfect crystal, in our DFT code, 4 runs (54 to 56 atoms): 202 to 305 s each on 16 vCPUs (AMD EPYC).", "r²SCAN single points of the bicrystal and the perfect crystal, in our DFT code, 3 runs (54 to 56 atoms): 748 to 881 s each on 16 vCPUs (AMD EPYC).", "search for the weakest cut, on the learned potential PET-MAD (54 atoms): 56 s on 16 vCPUs (Intel Xeon).", "r²SCAN relaxation and single point of the cleaved cell, in our DFT code, 2 runs (54 atoms): 925 to 1,022 s each on 16 vCPUs (AMD EPYC).", "PBEsol relaxation of the bulk, in our DFT code (1 atoms): 16 s on 16 vCPUs (AMD EPYC).", "PBEsol single points of the bicrystal and the perfect crystal, in our DFT code (54 atoms): 291 s on 16 vCPUs (AMD EPYC).", "PBEsol single point of the cleaved cell, in our DFT code (54 atoms): 269 s on 16 vCPUs (AMD EPYC).", "RPBE relaxation of the bulk, in our DFT code (1 atoms): 12 s on 16 vCPUs (AMD EPYC).", "RPBE single points of the bicrystal and the perfect crystal, in our DFT code (54 atoms): 319 s on 16 vCPUs (AMD EPYC).", "RPBE single point of the cleaved cell, in our DFT code (54 atoms): 421 s on 16 vCPUs (AMD EPYC)."]}